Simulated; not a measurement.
{"formula": "Y4Mg5", "space_group": "I4/mmm", "property": "plasma frequency and Fermi velocity", "method": {"name": "r²SCAN", "program": "The DFT code and BoltzTraP2 26.3.1", "known_error": "In our tests on 28 metals, its plasma frequencies missed the measured ones by 13% in the median and were mostly too high, most of all in the magnets Fe and FeSn, at 1.7 and 2.6 times the measured."}, "notes": ["BoltzTraP2 interpolated the bands from 236 irreducible k-points. The sums over the Fermi surface are at 300 K, without spin–orbit coupling. The plasma frequency is Drude's, unscreened. All electrons are taken to have one mean free path λ, which isn't calculated. Correlations that make electrons heavier are left out.", "These are the figures of the magnetic order that is given, and can change much with that order.", "The remaining notes are on the crystal's structure and ground state.", "r²SCAN can give a metal moments that are too large, or that the real one lacks, and can choose the wrong order."], "values": {"plasma_frequency_eV": 2.29, "rms_fermi_velocity_1e5_m_per_s": 3.1, "resistivity_times_mean_free_path_1e-16_ohm_m2": 32.5, "lowest_plasma_frequency_eV": 2.19, "highest_plasma_frequency_eV": 2.47, "resistivity_times_mean_free_path_along_best_axis_1e-16_ohm_m2": 28.0, "resistivity_times_mean_free_path_along_worst_axis_1e-16_ohm_m2": 35.4, "spin_polarisation_of_current_percent": 2}, "structure": {"cell": {"a": 9.935, "c": 5.044}, "sites": [["Y", "8i", 0.3223, 0, 0], ["Mg", "2a", 0, 0, 0], ["Mg", "8h", 0.3401, 0.3401, 0]], "relaxed_in": "r²SCAN", "starting_structure": "a calculated one from the Alexandria database"}, "ground_state": {"method": "r²SCAN", "program": "dft", "energy_above_hull_meV_per_atom": 66, "magnetic_order": "ferromagnetic", "kind_of_order_is_decided_in_this_method": false}, "notes_on_the_results": {"notes": ["The plasma frequency is 2.19 eV in the ab plane and 2.47 along c, with a root mean square of 2.29.", "The resistivity times λ is 35.4 × 10⁻¹⁶ Ω m² in the ab plane and 28.0 along c, with a harmonic mean of 32.5.", "The mean plasma frequency is 1.63 eV for the majority spin and 1.60 eV for the minority spin, which add in squares. In these sums the two spins have 0.39 and 0.18 states per eV and atom, with root-mean-square velocities of 2.68 and 3.85 × 10⁵ m/s. With one relaxation time, the current's spin polarisation is 2%, in favour of the majority spin."]}, "run_times": {"this_property": ["r²SCAN single point with band energies, 5 runs (9 atoms, 360 k-points, spin-polarised): from 17 s (bands at 42 k-points) to 25 s (bands at 236 k-points) on 16 vCPUs (AMD EPYC), summing to 1.7 min.", "BoltzTraP2, band interpolation and Boltzmann transport, 3 runs (9 atoms): from 4 s (13 bands, 42 irreducible k-points) to 4 s (14 bands, 236 irreducible k-points) on 4 vCPUs (AMD EPYC), summing to 12 s.", "Together these used 29 vCPU-minutes."]}}